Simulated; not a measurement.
{"formula": "PdAg4", "space_group": "C2/m", "property": "optical response and colour of a metal", "method": {"name": "r²SCAN", "program": "dft", "known_error": "In our tests on 21 metals, its reflectance near 633 nm missed the measured one by 4 percentage points in the median, but by 19 to 28 in copper, TiN and AuAl₂, and in an earlier test by 38 in VN."}, "notes": ["The spectrum is that of independent particles, without local fields or spin–orbit coupling. The free electrons' damping isn't calculated, but taken as 0.1 eV. The transitions between bands are smeared by 0.1 eV, and their lifetimes, which would smooth peaks and dips, are left out.", "A reflectance is a flat surface's at normal incidence, and the colour is that of its mirror reflection in daylight. They and ε are means over polarisations. The film is free-standing and has that mean ε, and the sunlight is AM1.5G. The sphere is far smaller than the wavelength, and a value for a range is a mean over photon energy.", "r²SCAN puts the filled d bands of Ag too high, so any transitions from them begin too low, in a true metal by some tenths of an eV.", "The lowest plasmon is taken as the first energy at which ε₁ rises through zero with an ε₂ under 2, or under 5 if that zero is sharp."], "caution": "The crystal's structure or ground state is in some doubt; see the notes after the results.", "values": {"unscreened_plasma_energy_of_free_electrons_eV": 7.85, "least_unscreened_plasma_energy_over_polarisations_eV": 7.78, "polarisation_of_plasmon_and_onset": "none, as they are those of the mean ε", "lowest_plasmon_eV": null, "interband_onset_eV": null, "reflectance_percent": {"450 nm": 58, "550 nm": 57, "633 nm": 65, "650 nm": 67}, "permittivity_at_633_nm": {"ε1": -8.0, "ε2": 8.0}, "interband_ε2": {"0.5 eV": 10, "0.75 eV": 3.4, "1 eV": 2.1, "1.25 eV": 2.0, "1.5 eV": 3.7, "2 eV": 7.3, "3 eV": 6.0, "5 eV": 3.6}, "plasmonic_quality_−ε1/ε2_at_633_nm": 1.0, "colour_CIELAB": {"L*": 81, "a*": 4, "b*": 1, "C*": 4}, "sunlight_absorbed_by_an_opaque_piece_percent": 24, "daylight_through_a_10_nm_film_percent": 41, "width_of_hyperbolic_range_eV": 0.0, "absorption_of_a_small_sphere_in_water_um2_per_um3": {"400 to 700 nm": 31, "700 to 1350 nm": 3.4}, "mean_interband_ε2_from_800_to_2500_nm": 3.3}, "structure": {"cell": {"a": 7.704, "b": 4.701, "c": 5.144, "beta": 115.22}, "sites": [["Pd", "2a", 0, 0, 0], ["Ag", "4i", 0.1996, 0, 0.6002], ["Ag", "4i", 0.3988, 0, 0.1968]], "relaxed_in": "r²SCAN", "starting_structure": "a calculated one from the Alexandria database"}, "ground_state": {"method": "r²SCAN", "program": "dft", "energy_above_hull_meV_per_atom": 36, "magnetic_order": "none"}, "notes_on_the_results": {"notes": ["The free electrons' plasma energy is 7.85 eV (8.0 at 13° from c, 7.8 at 12° from a and 7.8 along b). The mean ε₁ first rises through zero at 6.04 eV, but with an ε₂ of 2.6 that is too damped to count as a plasmon. With such a loss a zero counts only if its width is under a fifth of its energy, and this one's width is 4.57 eV. The mean ε has no plasmon up to 24 eV.", "Up to 8 eV, the mean ε₂ of the transitions between bands has a local peak of 9.0 at 2.4 eV. It is already over 1 at 0.3 eV, the lowest energy that is looked at, so no onset is given.", "At 633 nm, depending on the polarisation, the reflectance runs from 63 to 69%, a contrast of 6 points.", "The absorption of a small sphere of it in water has no strong, clear peak between 0.5 and 5 eV, but rises to 96 μm² per μm³ by 5 eV. The sphere's plasmon needs ε₁ near −3.5 and a small ε₂.", "The remaining notes are on the crystal's structure and ground state.", "Another structure of this formula, one built by analogy in space group P4_2/m, lies 32 meV per atom below the crystal."]}, "run_times": {"this_property": ["r²SCAN single point with independent-particle optics (5 atoms, 700 k-points, 350-point k-mesh for the optics, 80 bands, k·p interpolation between the k-points): 90 s on 4 vCPUs (AMD EPYC)."]}}